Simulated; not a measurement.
{"formula": "V2Br5Cl", "space_group": "P1", "property": "orbital make-up of the electronic states", "method": {"name": "r²SCAN+U+rVV10 (U = 1 eV on V), with Löwdin's projections of the states", "program": "our DFT code", "known_error": "In our tests on eleven compounds of Cr to Ni, VASP's U, which acts on other orbitals than our DFT code's, gave the d states 1 to 9 points more of the valence edge, in one made the lowest empty state another band's, and moved the d states' centre up by up to 0.4 eV and the anion's p down by up to 0.6 in the five where those were compared, while another choice of orbitals often changes a share by 10 to 60% of itself."}, "notes": ["Our DFT code projects the states on free atoms' orbitals, made orthogonal by Löwdin's method, and our own script averages over energy, so counts and shares are approximate.", "A shell's centre is the mean energy of the middle 80% of its filled states, over all its element's atoms, and its marks are the means around their 10% and 90% points. Its count includes its share of the bonds, so a formally empty shell has one too.", "Energies are from the valence-band top, and states are counted down to −17 eV. A shell may have gaps between its marks, so its centre is a mean and needn't be a level. Weight in a distant band can pull a mark far out, and the centre too.", "The U lowers the filled states of the shell that it acts on and raises the empty ones, so these figures depend on its size.", "The shares of the highest filled and the lowest empty state are means over any states that are degenerate with them. Those within 0.3 eV can differ, since a flatter band nearby can outweigh that state.", "The rest of the states lies in shells that aren't named, such as most elements' outer s, or in no orbital, as between the atoms. Most metals' empty p shells aren't projected on, so their neighbours' counts and shares take in part of that weight.", "These states are calculated without spin–orbit coupling, which would split Br 4p.", "The remaining notes are on the crystal's structure and ground state.", "In our tests on five chlorides and bromides, the gap in r²SCAN with a U was up to 1.5 eV too narrow.", "r²SCAN+U+rVV10 can choose the wrong magnetic order, or give one to a crystal that really has none.", "With a U, an order of the d orbitals can distort a crystal far more than it really does."], "caution": "The crystal's structure or ground state is in some doubt; see the notes after the results.", "values": {"filled_shells": {"V 3d": {"electrons_per_atom": 3.5, "centre_eV": -1.72, "lower_mark_eV": -4.3, "upper_mark_eV": -0.1}, "Br 4p": {"electrons_per_atom": 5.3, "centre_eV": -2.04, "lower_mark_eV": -3.7, "upper_mark_eV": -0.5}, "Cl 3p": {"electrons_per_atom": 5.4, "centre_eV": -2.82, "lower_mark_eV": -4.1, "upper_mark_eV": -1.0}}, "shares_within_0.3_eV_of_the_valence_band_top_percent": {"V 3d": 55, "Br 4p": 41, "Cl 3p": 3, "the rest": 1}, "shares_within_0.3_eV_of_the_conduction_band_bottom_percent": {"V 3d": 85, "Br 4p": 12, "Cl 3p": 2, "the rest": 1}, "shares_of_the_highest_filled_state_percent": {"V 3d": 70, "Br 4p": 24, "Cl 3p": 4, "the rest": 1}, "shares_of_the_lowest_empty_state_percent": {"V 3d": 87, "Br 4p": 12, "the rest": 1}}, "structure": {"cell": {"a": 6.198, "b": 6.395, "c": 6.448, "alpha": 119.57, "beta": 90.33, "gamma": 90.51}, "sites": [["V", "1a", 0, 0, 0], ["V", "1a", 0.486, 0.0002, 0.0002], ["Br", "1a", 0.2376, 0.318, 0.3132], ["Br", "1a", 0.243, 0.0053, 0.687], ["Br", "1a", 0.7373, 0.3097, 0.9991], ["Br", "1a", 0.7419, 0.9948, 0.306], ["Br", "1a", 0.7495, 0.6891, 0.6941], ["Cl", "1a", 0.2483, 0.7095, 0.9997]], "relaxed_in": "r²SCAN+U+rVV10 (U = 1 eV on V)", "starting_structure": "a calculated one from the Open Quantum Materials Database"}, "ground_state": {"method": "r²SCAN+U+rVV10", "program": "our DFT code", "energy_above_hull_meV_per_atom": 40, "magnetic_order": "antiferromagnetic"}, "notes_on_the_results": {"notes": ["The remaining notes are on the crystal's structure and ground state.", "The crystal's relaxation began in space group Amm2 with 8 atoms in the primitive cell, and didn't keep that symmetry.", "Against the structure on which the magnetic orders were first compared, the lowest one's relaxation shifts atoms by up to 0.07 Å.", "The electrons with a U may settle in several states, and this is the lowest that a search found in this cell."]}, "run_times": {"this_property": ["Our DFT code, r²SCAN+U+rVV10 single point with density of states (16 atoms, 75 k-points, 500-point k-mesh for the density of states, spin-polarised): 3.8 min on 16 vCPUs (Intel Xeon)."]}}